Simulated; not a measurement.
{"formula": "Sr2ZnMoO6", "space_group": "P2_1/c", "property": "elastic stiffness", "method": {"name": "r²SCAN, from the stresses under strains of about 1% with the atoms relaxed, at 0 K", "program": "dft", "known_error": "In our tests of r²SCAN on semiconductors and insulators without moments, the bulk modulus was typically 6% from the measured one (167 crystals), and the shear modulus 4%, mostly too high (57)."}, "notes": ["The constants are the independent ones, in Voigt's notation, with x along a and y in the plane of a and b.", "The first three moduli are a polycrystal's, as Hill's means of Reuss's and Voigt's bounds, and they give the sound speeds and the Debye temperature. The hydrostatic bulk modulus is a single crystal's, in the limit of zero pressure. The minimum conductivity is Cahill's estimate of what vibrations alone would carry in the same solid fully disordered, at high temperature, and isn't the crystal's.", "An elastically stable crystal can still have unstable vibrations.", "The remaining notes are on the crystal's structure and ground state.", "The gap in r²SCAN is typically 20 to 30% too narrow, by our tests."], "values": {"bulk_modulus_GPa": 149, "shear_modulus_GPa": 60.3, "young_modulus_GPa": 159, "poisson_ratio": 0.32, "elastically_stable": true, "elastic_constants_GPa": {"C11": 242, "C12": 94.0, "C13": 129, "C22": 232, "C23": 106, "C33": 211, "C44": 75.3, "C55": 80.3, "C66": 39.7, "C15": -2.9, "C25": 0.1, "C35": 1.2, "C46": -1.4}, "density_g_per_cm3": 5.78, "hydrostatic_bulk_modulus_GPa": 149, "bulk_modulus_bounds_GPa": [149, 149], "shear_modulus_bounds_GPa": [57.8, 62.7], "universal_anisotropy_index": 0.43, "bulk_over_shear_modulus": 2.47, "young_moduli_along_x_y_z_GPa": [158, 173, 126], "linear_compressibilities_along_x_y_z_per_TPa": [1.95, 2.47, 2.31], "longitudinal_sound_speed_km_per_s": 6.3, "transverse_sound_speed_km_per_s": 3.23, "mean_sound_speed_km_per_s": 3.62, "debye_temperature_K": 465, "minimum_lattice_thermal_conductivity_W_per_m_K": 1.3}, "structure": {"cell": {"a": 5.616, "b": 5.594, "c": 9.694, "beta": 125.34}, "sites": [["Sr", "4e", 0.2524, 0.0174, 0.7495], ["Zn", "2a", 0, 0, 0], ["Mo", "2d", 0.5, 0, 0.5], ["O", "4e", 0.2082, 0.0061, 0.2608], ["O", "4e", 0.2661, 0.7172, 0.027], ["O", "4e", 0.3119, 0.2371, 0.0274]], "relaxed_in": "r²SCAN", "starting_structure": "a calculated one from the Alexandria database"}, "ground_state": {"method": "r²SCAN", "program": "dft", "energy_above_hull_meV_per_atom": 2, "magnetic_order": "none"}, "run_times": {"this_property": ["r²SCAN relaxation in a fixed cell for the elastic constants, 9 runs (20 atoms, 72 k-points): from 12 s (2 steps) to 23 s (4 steps) on 16 vCPUs (Intel Xeon), summing to 2.7 min."]}}